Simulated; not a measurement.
{"formula": "CaIrVO6", "space_group": "C2/c", "property": "refractive index and optical absorption", "method": {"name": "r²SCAN by independent particles, moved to HSE06's gap, without excitons, local fields, phonons or spin–orbit coupling", "program": "dft", "known_error": "We have no test on magnets, and in our tests on 54 other crystals with direct gaps over 1.2 eV, it missed the refractive index measured below the gap by 3% on average."}, "notes": ["Spin–orbit coupling, which is left out, may change the gap and this spectrum.", "The onsets share the error of HSE06's gap. In our one test on a magnet of a 4d or 5d metal HSE06's gap was about 2 eV wider than the measured one, and in 44 magnetic insulators of 3d metals it missed by 0.7 eV on average.", "The remaining notes are on the crystal's structure and ground state.", "With spin–orbit coupling a gap in r²SCAN is usually too narrow, so it needn't be nearer the real one than the gap without.", "The magnetic orders were compared without spin–orbit coupling, which is strong on Ir, and can change which is lowest.", "r²SCAN can choose the wrong magnetic order, or give one to a crystal that really has none."], "caution": "Some of these results are doubtful; see the notes after them.", "values": {"refractive_index_at_long_wavelengths": 2.56, "electronic_permittivity": 6.57, "refractive_index_at_589_nm": 3.48, "refractive_index_at_589_nm_by_polarisation": {"at 8° from c": 2.57, "at 17° from a": 3.73, "at 14° from b": 3.99}, "birefringence_at_long_wavelengths": 0.57, "birefringence_at_589_nm": 1.422, "abbe_number": null, "onset_of_direct_absorption_at_1_per_μm_eV": 2.07, "onset_above_band_gap_eV": 0.13, "onset_of_direct_absorption_at_10_per_μm_eV": 2.14, "direct_absorption_at_589_nm_per_μm": 4.7, "efficiency_of_an_ideal_solar_cell_0.5_μm_thick_by_direct_absorption_percent": 20.0}, "structure": {"cell": {"a": 4.964, "b": 8.633, "c": 10.358, "beta": 92.41}, "sites": [["Ca", "4a", 0, 0, 0], ["Ir", "4e", 0, 0.3394, 0.25], ["V", "4e", 0, 0.64, 0.25], ["O", "8f", 0.1285, 0.4931, 0.6339], ["O", "8f", 0.172, 0.1799, 0.6527], ["O", "8f", 0.1855, 0.1765, 0.153]], "relaxed_in": "r²SCAN", "starting_structure": "a calculated one from the Alexandria database"}, "ground_state": {"method": "r²SCAN", "program": "dft", "energy_above_hull_meV_per_atom": 123, "magnetic_order": "antiferromagnetic"}, "notes_on_the_results": {"notes": ["Every transition is moved up by 1.10 eV, which makes the least direct gap 1.99 eV, as in HSE06. The band gap in HSE06 is 1.94 eV, and without phonons nothing is absorbed between the two.", "The transition across r²SCAN's least direct gap is forbidden or nearly so: its Kane energy 2|p|²/m is under 0.01 eV. No transition at that point up to 3.0 eV higher has a mean Kane energy of 1 eV.", "The polarisations' onsets lie close together: their spread, from where one reaches 1 per μm to where all do, is 0.04 eV.", "Up to 9 eV, the mean ε₂, smoothed by 0.1 eV, has peaks of 4.6 at 2.4 eV, 7.8 at 3.5 eV, 4.6 at 4.8 eV and 6.8 at 8.3 eV.", "Light of 589 nm lies above the direct gap, so the index there is the real part of a complex one, which we haven't tested and which can change fast with the wavelength. The mean index doesn't rise from 656 nm to 486, where it is 2.96 and 2.51, so it has no Abbe number.", "Sunlight (AM1.5G) offers 16.0 mA/cm² above the band gap of 1.94 eV, of which a film 500 nm thick on a mirror, with no reflection at its front, absorbs 13.3 by direct transitions. With only the radiative loss of a perfect absorber with that gap, a film's efficiency would be 20.0%. That is as uncertain as the absorption near the edge.", "The shift exceeds the gap that it corrects, so the strength of the absorption near the edge is uncertain. Where that absorption is strong, the index is uncertain too, even at long wavelengths. In a magnet one shift for all transitions is crude, and those within an ion's own shell, which colour many such crystals, are missing. If p, d or f levels of Ir form a band edge, spin–orbit coupling mixes them, which can brighten a weak or forbidden transition, though not one that parity forbids.", "The remaining notes are on the crystal's structure and ground state.", "The crystal's relaxation began in space group P-31c with 18 atoms in the primitive cell, and didn't keep that symmetry.", "The pattern of the opposed spins is in doubt, since the order that was lowest in rougher runs seems to lack a change of structure by which the ground state gained.", "Against the structure on which the magnetic orders were first compared, the lowest one's relaxation strains the crystal by up to 2.3% and shifts atoms by up to 0.23 Å.", "The ground state's band edges weren't searched for again with spin–orbit coupling, so its gap with that may be too wide.", "Without a U, the gap in r²SCAN of a compound with moments on an open d shell can be several times too narrow."]}, "run_times": {"this_property": ["HSE06 single point with band energies (36 atoms, 20 k-points, bands at 9 k-points, spin-polarised): 95 s on 16 vCPUs (AMD EPYC).", "r²SCAN single point with independent-particle optics (36 atoms, 96 k-points, 48-point k-mesh for the optics, 311 bands, k·p interpolation between the k-points, spin-polarised): 5.1 min on 16 vCPUs (AMD EPYC).", "r²SCAN single point with independent-particle optics (36 atoms, 96 k-points, 1 k-point for the optics, 105 empty bands, spin-polarised): 76 s on 16 vCPUs (AMD EPYC).", "Together these used 2.1 vCPU-hours."]}}